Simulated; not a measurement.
{"material": "Ti₂In₅ on Si(111)", "family": "metallic compounds on silicon and germanium", "design": {"semiconductor": "Si", "face": "(111)", "contact": "Ti2In5"}, "name": "Ti₂In₅ on Si(111)", "semiconductor": "Si", "semiconductor_face": "(111)", "contact": "Ti2In5", "contact_structure": "relaxed from COD 7222709", "contact_space_group": "P4/mbm", "spin": "none, so any magnetic order is left out", "terminating_element": null, "segregated_element": null, "method": "Periodic cells of alternating semiconductor and contact, each with two interfaces and its own orientation of the contact, which takes the strain. The learned potential PET-MAD chose each cell's endings and arrangement. Our DFT code then relaxed all but the semiconductor's middle in r²SCAN (PAW, 480 eV). A barrier joins r²SCAN's Fermi level to the bulk's HSE06 band edges through the electrostatic potential in that middle, with spin–orbit coupling in the valence edge. It and the interface energy are means of the cell's two interfaces. The interface energy is against the bulk semiconductor and the strained contact, whose strain energy is the learned potential's, at the chemical potentials given, and against the pure element for any added atoms. A relaxation has settled once its forces are under 0.12 eV/Å and the next step promises under 0.03 eV, or once they are under 0.35 eV/Å and two steps have gained under 0.03 eV.", "check_against_measurements": {"summary": "This method failed its comparison with measurements on such contacts. Against published barriers of 12 compound contacts on Si and Ge, half of them sputtered nitrides and most with one reading, it was 0.30 eV off (root mean square). The difference between two contacts was 0.36 eV off, which is worse than the 0.26 eV of predicting none, and had the right sign in only 7 of 18 pairs that differ by 0.2 eV or more. Three of the nitrides, including the worst miss, had an amorphous layer at the interface, which the calculation lacks, but it fails without them too. SiGe and interface energies are unchecked. So these values are this method's, and aren't known to be a real contact's.", "properties": {}}, "notes": ["every interface is clean and at 0 K; the search lets the outer 3 to 4 Å of each crystal mix, which for a reactive metal can take up most or all of the contact, as that may be only 11 Å thick", "the search is short and can miss the lowest arrangement, and the barriers have no image lowering or band bending", "the k-mesh is shifted to leave out the zone's centre, so states at a band's very edge aren't sampled; a negative barrier means that the Fermi level lies in the band, and its size is rough", "VASP supplied the band edges' small steps from the k-mesh to the true extrema, and the spin–orbit shift"], "electron_barrier_eV": 0.38, "hole_barrier_eV": 0.74, "hse06_band_gap_eV": 1.12, "interface_energy_J_per_m2": 0.86, "values_are": "means over the cells", "cells_without_a_result": 0, "barrier_standard_error_eV": 0.1, "barrier_standard_error_is": "from the 0.14 eV by which such a contact's cells usually scatter", "chemical_potentials_against_the_elements_eV": {"Si": 0.0, "Ti": -0.43, "In": -0.17}, "cells": [{"contact_face": "(100)", "contact_strains_percent": [-0.4, -3.4], "area_angstrom2": 115.3, "formula": "In48Si144Ti25", "electron_barrier_eV": 0.38, "hole_barrier_eV": 0.74, "interface_energy_J_per_m2": 0.84, "k_mesh": [4, 4, 1], "largest_force_eV_per_angstrom": 0.094, "relaxation_settled": true, "thickest_mixed_layer_angstrom": 0.1, "contact_atoms": 73, "contact_atoms_over_3.6_angstrom_from_the_semiconductors": 40, "structure_from_the_learned_potential": {"lattice_angstrom": [[11.539, 0.0, 0.0], [-5.77, 9.993, 0.0], [-4.185, -1.26, 37.918]], "species": ["In", "In", "In", "In", "In", "In", "In", "In", "Ti", "Ti", "Ti", "Ti", "In", "In", "In", "In", "In", "In", "In", "In", "Ti", "Ti", "Ti", "Ti", "Si", "Si", "Si", "Si", "Si", "Si", "Si", "Si", "Si", "Si", "Si", "Si", "Si", "Si", "Si", "Si", "Si", "Si", "Si", "Si", "Si", "Si", "Si", "Si", "Si", "Si", "Si", "Si", "Si", "Si", "Si", "Si", "Si", "Si", "Si", "Si", "Si", "Si", "Si", "Si", "Si", "Si", "Si", "Si", "Si", "Si", "Si", "Si", "Si", "Si", "Si", "Si", "Si", "Si", "Si", "Si", "Si", "Si", "Si", "Si", "Si", "Si", "Si", "Si", "Si", "Si", "Si", "Si", "Si", "Si", "Si", "Si", "Si", "Si", "Si", "Si", "Si", "Si", "Si", "Si", "Si", "Si", "Si", "Si", "Si", "Si", "Si", "Si", "Si", "Si", "Si", "Si", "Si", "Si", "Si", "Si", "Si", "Si", "Si", "Si", "Si", "Si", "Si", "Si", "Si", "Si", "Si", "Si", "Si", "Si", "Si", "Si", "Si", "Si", "Si", "Si", "Si", "Si", "Si", "Si", "Si", "Si", "Si", "Si", "Si", "Si", "Si", "Si", "Si", "Si", "Si", "Si", "Si", "Si", "Si", "Si", "Si", "Si", "Si", "Si", "Si", "Si", "Si", "Ti", "Si", "Ti", "Ti", "Ti", "Ti", "In", "In", "In", "In", "In", "In", "In", "In", "Ti", "Ti", "Ti", "Ti", "In", "In", "In", "In", "In", "In", "In", "In", "In", "In", "In", "In", "Ti", "Ti", "Ti", "Ti", "In", "In", "In", "In", "In", "In", "In", "In", "Ti", "Ti", "Ti", "Ti", "In", "In", "In", "In"], "cartesian_positions_angstrom": [[10.224, 1.454, -16.468], [8.801, 3.979, -16.477], [5.94, 8.957, -16.442], [7.403, 6.484, -16.421], [1.27, 2.953, -15.796], [2.788, 0.5, -15.762], [-0.101, 5.489, -15.768], [-1.467, 8.033, -15.722], [3.744, 9.285, -14.475], [7.989, 1.93, -14.48], [5.185, 6.797, -14.447], [6.555, 4.421, -14.45], [3.619, 4.306, -14.08], [5.107, 1.86, -14.052], [2.242, 6.816, -14.052], [0.854, 9.372, -14.024], [-0.793, 1.769, -13.621], [-4.982, 9.33, -13.609], [-2.108, 4.354, -13.631], [-3.432, 6.907, -13.564], [2.177, 1.925, -13.189], [0.83, 4.257, -13.191], [-0.508, 6.831, -13.087], [-2.031, 9.47, -13.082], [5.8, 5.566, -11.753], [3.906, 8.941, -11.738], [7.774, 2.239, -11.742], [3.992, 2.091, -11.388], [1.886, 5.739, -11.387], [0.012, 8.885, -11.37], [-3.808, 8.866, -11.183], [-1.912, 5.583, -11.19], [0.066, 2.254, -11.178], [3.936, 6.752, -10.782], [5.893, 3.358, -10.783], [7.778, 0.047, -10.747], [2.052, 3.402, -10.736], [5.738, 9.975, -10.548], [9.588, 3.305, -10.553], [7.606, 6.604, -10.516], [-1.86, 9.966, -10.427], [0.009, 6.722, -10.427], [3.865, 6.672, -8.364], [5.786, 3.341, -8.364], [1.943, 10.003, -8.346], [1.957, 3.348, -8.32], [5.752, 9.986, -8.207], [9.603, 3.318, -8.211], [7.651, 6.634, -8.182], [-1.908, 9.986, -8.119], [0.001, 6.676, -8.119], [3.878, 4.459, -7.511], [5.814, 1.132, -7.484], [1.965, 7.797, -7.484], [1.911, 1.131, -7.472], [0.014, 4.417, -7.472], [9.599, 1.099, -7.45], [7.673, 4.415, -7.447], [5.74, 7.765, -7.447], [-1.958, 7.751, -7.427], [7.693, 4.442, -5.104], [5.77, 7.773, -5.104], [9.616, 1.11, -5.104], [0.0, 4.442, -5.104], [-1.923, 7.773, -5.104], [1.923, 1.11, -5.104], [3.846, 4.442, -5.104], [1.923, 7.773, -5.104], [5.77, 1.11, -5.104], [-1.923, 5.552, -4.318], [-3.846, 8.883, -4.318], [0.0, 2.221, -4.318], [1.923, 5.552, -4.318], [0.0, 8.883, -4.318], [3.846, 2.221, -4.318], [5.77, 5.552, -4.318], [3.846, 8.883, -4.318], [7.693, 2.221, -4.318], [-1.923, 5.552, -1.963], [-3.846, 8.883, -1.963], [0.0, 2.221, -1.963], [1.923, 5.552, -1.963], [0.0, 8.883, -1.963], [3.846, 2.221, -1.963], [5.77, 5.552, -1.963], [3.846, 8.883, -1.963], [7.693, 2.221, -1.963], [0.0, 6.662, -1.178], [-1.923, 9.993, -1.178], [1.923, 3.331, -1.178], [3.846, 6.662, -1.178], [1.923, 9.993, -1.178], [5.77, 3.331, -1.178], [-3.846, 6.662, -1.178], [0.0, 0.0, -1.178], [-1.923, 3.331, -1.178], [0.0, 6.662, 1.178], [-1.923, 9.993, 1.178], [1.923, 3.331, 1.178], [3.846, 6.662, 1.178], [1.923, 9.993, 1.178], [5.77, 3.331, 1.178], [-3.846, 6.662, 1.178], [5.77, 9.993, 1.178], [-1.923, 3.331, 1.178], [1.923, 7.773, 1.963], [5.77, 1.11, 1.963], [3.846, 4.442, 1.963], [5.77, 7.773, 1.963], [9.616, 1.11, 1.963], [7.693, 4.442, 1.963], [-1.923, 7.773, 1.963], [1.923, 1.11, 1.963], [0.0, 4.442, 1.963], [1.923, 7.773, 4.318], [5.77, 1.11, 4.318], [3.846, 4.442, 4.318], [5.77, 7.773, 4.318], [9.616, 1.11, 4.318], [7.693, 4.442, 4.318], [-1.923, 7.773, 4.318], [1.923, 1.11, 4.318], [0.0, 4.442, 4.318], [3.846, 8.883, 5.104], [7.693, 2.221, 5.104], [5.77, 5.552, 5.104], [-3.846, 8.883, 5.104], [0.0, 2.221, 5.104], [-1.923, 5.552, 5.104], [0.0, 8.883, 5.104], [3.846, 2.221, 5.104], [1.923, 5.552, 5.104], [3.891, 2.255, 7.419], [-3.86, 8.861, 7.456], [1.914, 5.585, 7.466], [5.749, 5.566, 7.462], [0.034, 8.872, 7.47], [7.685, 2.213, 7.466], [3.844, 8.888, 7.465], [-0.032, 2.191, 7.477], [-1.944, 5.527, 7.502], [3.855, 0.022, 8.086], [1.931, 3.328, 8.092], [5.793, 3.358, 8.262], [5.769, 9.958, 8.28], [3.836, 6.686, 8.28], [7.662, 6.646, 8.285], [7.712, 0.004, 8.297], [-0.022, 6.656, 8.299], [9.583, 3.296, 8.317], [3.869, 0.076, 10.385], [1.953, 3.328, 10.392], [5.78, 3.382, 10.618], [5.748, 9.893, 10.645], [3.79, 6.692, 10.652], [7.616, 6.602, 10.663], [7.657, -0.0, 10.676], [-0.091, 6.632, 10.706], [9.474, 3.337, 10.707], [1.958, 1.13, 11.191], [-2.05, 7.925, 11.239], [0.03, 4.285, 11.254], [3.802, 4.441, 11.386], [5.72, 1.143, 11.387], [1.811, 7.74, 11.502], [7.631, 4.461, 11.707], [5.802, 7.487, 11.833], [3.976, 9.096, 12.158], [9.031, 1.516, 12.163], [2.364, 3.116, 13.096], [3.866, 0.539, 13.101], [0.989, 5.679, 13.222], [-0.379, 8.05, 13.222], [0.782, 0.511, 13.512], [-1.89, 5.607, 13.651], [-3.364, 8.087, 13.667], [-0.473, 3.101, 13.692], [3.845, 5.578, 14.042], [6.693, 0.585, 14.073], [5.2, 3.042, 14.06], [2.38, 8.068, 14.394], [8.169, 3.13, 14.428], [6.78, 5.555, 14.439], [5.343, 8.036, 14.476], [9.585, 0.668, 14.538], [2.884, 1.695, 15.73], [1.509, 4.227, 15.813], [-1.41, 9.21, 15.806], [0.035, 6.71, 15.862], [0.318, 0.223, 16.449], [-2.6, 5.204, 16.478], [-4.032, 7.689, 16.488], [-1.153, 2.731, 16.509], [4.953, 6.212, 16.986], [3.553, 8.746, 17.071], [7.83, 1.244, 16.994], [6.382, 3.725, 16.952], [-0.293, 4.869, 18.298], [-1.737, 7.366, 18.285], [-3.182, 9.865, 18.267], [1.149, 2.369, 18.282], [2.65, 4.898, 18.584], [1.214, 7.4, 18.583], [-0.238, 9.894, 18.545], [4.09, 2.4, 18.51], [6.983, 7.4, 19.4], [5.546, 9.901, 19.385], [9.865, 2.398, 19.414], [8.416, 4.893, 19.38], [4.054, 7.371, 19.691], [2.595, 9.866, 19.675], [6.909, 2.375, 19.65], [5.482, 4.879, 19.67], [0.631, 3.739, 20.981], [-0.814, 6.231, 20.968], [-2.282, 8.72, 20.975], [2.065, 1.243, 20.962]]}, "structure_relaxed_in_r2scan": {"lattice_angstrom": [[11.539, 0.0, 0.0], [-5.77, 9.993, 0.0], [-4.222, -1.288, 37.881]], "species": ["In", "In", "In", "In", "In", "In", "In", "In", "Ti", "Ti", "Ti", "Ti", "In", "In", "In", "In", "In", "In", "In", "In", "Ti", "Ti", "Ti", "Ti", "Si", "Si", "Si", "Si", "Si", "Si", "Si", "Si", "Si", "Si", "Si", "Si", "Si", "Si", "Si", "Si", "Si", "Si", "Si", "Si", "Si", "Si", "Si", "Si", "Si", "Si", "Si", "Si", "Si", "Si", "Si", "Si", "Si", "Si", "Si", "Si", "Si", "Si", "Si", "Si", "Si", "Si", "Si", "Si", "Si", "Si", "Si", "Si", "Si", "Si", "Si", "Si", "Si", "Si", "Si", "Si", "Si", "Si", "Si", "Si", "Si", "Si", "Si", "Si", "Si", "Si", "Si", "Si", "Si", "Si", "Si", "Si", "Si", "Si", "Si", "Si", "Si", "Si", "Si", "Si", "Si", "Si", "Si", "Si", "Si", "Si", "Si", "Si", "Si", "Si", "Si", "Si", "Si", "Si", "Si", "Si", "Si", "Si", "Si", "Si", "Si", "Si", "Si", "Si", "Si", "Si", "Si", "Si", "Si", "Si", "Si", "Si", "Si", "Si", "Si", "Si", "Si", "Si", "Si", "Si", "Si", "Si", "Si", "Si", "Si", "Si", "Si", "Si", "Si", "Si", "Si", "Si", "Si", "Si", "Si", "Si", "Si", "Si", "Si", "Si", "Si", "Si", "Si", "Ti", "Si", "Ti", "Ti", "Ti", "Ti", "In", "In", "In", "In", "In", "In", "In", "In", "Ti", "Ti", "Ti", "Ti", "In", "In", "In", "In", "In", "In", "In", "In", "In", "In", "In", "In", "Ti", "Ti", "Ti", "Ti", "In", "In", "In", "In", "In", "In", "In", "In", "Ti", "Ti", "Ti", "Ti", "In", "In", "In", "In"], "cartesian_positions_angstrom": [[10.262, 1.484, -16.44], [8.842, 4.006, -16.469], [5.973, 8.984, -16.436], [7.453, 6.52, -16.414], [1.256, 2.945, -15.769], [2.795, 0.493, -15.742], [-0.096, 5.501, -15.743], [-1.446, 8.048, -15.717], [3.741, 9.295, -14.504], [7.995, 1.928, -14.51], [5.21, 6.8, -14.513], [6.573, 4.441, -14.531], [3.645, 4.321, -14.103], [5.132, 1.882, -14.074], [2.272, 6.827, -14.076], [0.895, 9.395, -13.984], [-0.817, 1.752, -13.587], [-4.978, 9.333, -13.602], [-2.102, 4.351, -13.615], [-3.407, 6.918, -13.564], [2.206, 1.931, -13.197], [0.854, 4.271, -13.201], [-0.483, 6.86, -13.078], [-1.991, 9.477, -13.073], [5.781, 5.55, -11.771], [3.888, 8.959, -11.756], [7.779, 2.204, -11.759], [4.002, 2.072, -11.408], [1.878, 5.758, -11.412], [0.006, 8.88, -11.362], [-3.822, 8.863, -11.176], [-1.925, 5.573, -11.182], [0.069, 2.261, -11.167], [3.93, 6.765, -10.778], [5.901, 3.343, -10.775], [7.766, 0.038, -10.707], [2.069, 3.416, -10.779], [5.727, 9.978, -10.536], [9.575, 3.296, -10.539], [7.584, 6.595, -10.514], [-1.87, 9.967, -10.422], [0.005, 6.713, -10.424], [3.855, 6.666, -8.363], [5.776, 3.333, -8.361], [1.926, 9.99, -8.322], [1.958, 3.35, -8.344], [5.745, 9.983, -8.198], [9.594, 3.314, -8.2], [7.636, 6.628, -8.18], [-1.915, 9.977, -8.113], [-0.01, 6.674, -8.113], [3.871, 4.456, -7.512], [5.804, 1.13, -7.478], [1.958, 7.788, -7.478], [1.905, 1.133, -7.479], [0.011, 4.413, -7.479], [9.588, 1.094, -7.443], [7.663, 4.41, -7.442], [5.729, 7.762, -7.443], [-1.97, 7.745, -7.427], [7.693, 4.442, -5.104], [5.77, 7.773, -5.104], [9.616, 1.11, -5.104], [0.0, 4.442, -5.104], [-1.923, 7.773, -5.104], [1.923, 1.11, -5.104], [3.846, 4.442, -5.104], [1.923, 7.773, -5.104], [5.77, 1.11, -5.104], [-1.923, 5.552, -4.318], [-3.846, 8.883, -4.318], [0.0, 2.221, -4.318], [1.923, 5.552, -4.318], [0.0, 8.883, -4.318], [3.846, 2.221, -4.318], [5.77, 5.552, -4.318], [3.846, 8.883, -4.318], [7.693, 2.221, -4.318], [-1.923, 5.552, -1.963], [-3.846, 8.883, -1.963], [0.0, 2.221, -1.963], [1.923, 5.552, -1.963], [0.0, 8.883, -1.963], [3.846, 2.221, -1.963], [5.77, 5.552, -1.963], [3.846, 8.883, -1.963], [7.693, 2.221, -1.963], [0.0, 6.662, -1.178], [-1.923, 9.993, -1.178], [1.923, 3.331, -1.178], [3.846, 6.662, -1.178], [1.923, 9.993, -1.178], [5.77, 3.331, -1.178], [-3.846, 6.662, -1.178], [0.0, 0.0, -1.178], [-1.923, 3.331, -1.178], [0.0, 6.662, 1.178], [-1.923, 9.993, 1.178], [1.923, 3.331, 1.178], [3.846, 6.662, 1.178], [1.923, 9.993, 1.178], [5.77, 3.331, 1.178], [-3.846, 6.662, 1.178], [5.77, 9.993, 1.178], [-1.923, 3.331, 1.178], [1.923, 7.773, 1.963], [5.77, 1.11, 1.963], [3.846, 4.442, 1.963], [5.77, 7.773, 1.963], [9.616, 1.11, 1.963], [7.693, 4.442, 1.963], [-1.923, 7.773, 1.963], [1.923, 1.11, 1.963], [0.0, 4.442, 1.963], [1.923, 7.773, 4.318], [5.77, 1.11, 4.318], [3.846, 4.442, 4.318], [5.77, 7.773, 4.318], [9.616, 1.11, 4.318], [7.693, 4.442, 4.318], [-1.923, 7.773, 4.318], [1.923, 1.11, 4.318], [0.0, 4.442, 4.318], [3.846, 8.883, 5.104], [7.693, 2.221, 5.104], [5.77, 5.552, 5.104], [-3.846, 8.883, 5.104], [0.0, 2.221, 5.104], [-1.923, 5.552, 5.104], [0.0, 8.883, 5.104], [3.846, 2.221, 5.104], [1.923, 5.552, 5.104], [3.903, 2.261, 7.419], [-3.857, 8.862, 7.454], [1.912, 5.586, 7.477], [5.757, 5.57, 7.458], [0.032, 8.868, 7.481], [7.692, 2.221, 7.464], [3.843, 8.893, 7.458], [-0.029, 2.2, 7.471], [-1.941, 5.526, 7.508], [3.853, 0.031, 8.089], [1.941, 3.321, 8.091], [5.804, 3.369, 8.266], [5.771, 9.968, 8.253], [3.844, 6.69, 8.267], [7.668, 6.653, 8.285], [7.711, 0.014, 8.289], [-0.027, 6.651, 8.338], [9.591, 3.297, 8.324], [3.876, 0.082, 10.39], [1.966, 3.324, 10.392], [5.8, 3.402, 10.628], [5.745, 9.894, 10.598], [3.824, 6.695, 10.633], [7.612, 6.614, 10.66], [7.642, 0.022, 10.666], [-0.099, 6.611, 10.768], [9.483, 3.312, 10.716], [1.957, 1.125, 11.199], [-2.049, 7.947, 11.255], [0.055, 4.262, 11.276], [3.806, 4.457, 11.389], [5.722, 1.16, 11.396], [1.823, 7.748, 11.483], [7.648, 4.466, 11.737], [5.808, 7.552, 11.815], [3.95, 9.122, 12.134], [8.962, 1.561, 12.235], [2.338, 3.098, 13.081], [3.841, 0.527, 13.083], [0.962, 5.688, 13.24], [-0.398, 8.024, 13.225], [0.762, 0.507, 13.505], [-1.915, 5.587, 13.651], [-3.385, 8.056, 13.65], [-0.494, 3.096, 13.682], [3.861, 5.544, 14.07], [6.653, 0.573, 14.141], [5.187, 3.024, 14.032], [2.389, 8.051, 14.364], [8.14, 3.11, 14.485], [6.764, 5.509, 14.545], [5.332, 8.029, 14.46], [9.565, 0.649, 14.562], [2.859, 1.675, 15.707], [1.495, 4.213, 15.789], [-1.451, 9.184, 15.79], [0.046, 6.717, 15.849], [0.325, 0.212, 16.435], [-2.573, 5.202, 16.484], [-4.021, 7.692, 16.474], [-1.122, 2.722, 16.494], [4.975, 6.237, 17.015], [3.554, 8.752, 17.063], [7.867, 1.253, 17.034], [6.406, 3.739, 16.986], [-0.279, 4.869, 18.293], [-1.721, 7.372, 18.28], [-3.169, 9.862, 18.248], [1.165, 2.366, 18.261], [2.653, 4.901, 18.57], [1.212, 7.401, 18.568], [-0.241, 9.898, 18.546], [4.092, 2.404, 18.483], [6.986, 7.402, 19.367], [5.54, 9.902, 19.357], [9.86, 2.402, 19.394], [8.42, 4.9, 19.374], [4.071, 7.373, 19.676], [2.605, 9.86, 19.664], [6.913, 2.371, 19.645], [5.502, 4.884, 19.664], [0.663, 3.751, 20.917], [-0.8, 6.237, 20.916], [-2.272, 8.726, 20.931], [2.088, 1.249, 20.896]]}}, {"contact_face": "(100)", "contact_strains_percent": [3.2, -6.8], "area_angstrom2": 115.3, "formula": "In48Si144Ti26", "electron_barrier_eV": 0.37, "hole_barrier_eV": 0.74, "interface_energy_J_per_m2": 0.87, "k_mesh": [4, 2, 1], "largest_force_eV_per_angstrom": 0.065, "relaxation_settled": true, "thickest_mixed_layer_angstrom": 0.0, "contact_atoms": 74, "contact_atoms_over_3.6_angstrom_from_the_semiconductors": 41, "structure_from_the_learned_potential": {"lattice_angstrom": [[-1.923, 9.993, 0.0], [-11.539, 0.0, 0.0], [4.176, 0.889, 38.002]], "species": ["In", "In", "In", "In", "In", "In", "In", "In", "Ti", "Ti", "Ti", "Ti", "In", "In", "In", "In", "In", "In", "In", "In", "Ti", "Ti", "Ti", "Ti", "Ti", "Si", "Si", "Si", "Si", "Si", "Si", "Si", "Si", "Si", "Si", "Si", "Si", "Si", "Si", "Si", "Si", "Si", "Si", "Si", "Si", "Si", "Si", "Si", "Si", "Si", "Si", "Si", "Si", "Si", "Si", "Si", "Si", "Si", "Si", "Si", "Si", "Si", "Si", "Si", "Si", "Si", "Si", "Si", "Si", "Si", "Si", "Si", "Si", "Si", "Si", "Si", "Si", "Si", "Si", "Si", "Si", "Si", "Si", "Si", "Si", "Si", "Si", "Si", "Si", "Si", "Si", "Si", "Si", "Si", "Si", "Si", "Si", "Si", "Si", "Si", "Si", "Si", "Si", "Si", "Si", "Si", "Si", "Si", "Si", "Si", "Si", "Si", "Si", "Si", "Si", "Si", "Si", "Si", "Si", "Si", "Si", "Si", "Si", "Si", "Si", "Si", "Si", "Si", "Si", "Si", "Si", "Si", "Si", "Si", "Si", "Si", "Si", "Si", "Si", "Si", "Si", "Si", "Si", "Si", "Si", "Si", "Si", "Si", "Si", "Si", "Si", "Si", "Si", "Si", "Si", "Si", "Si", "Si", "Si", "Si", "Si", "Si", "Si", "Si", "Si", "Si", "Si", "Si", "Si", "Ti", "Ti", "Ti", "Ti", "Ti", "In", "In", "In", "In", "In", "In", "In", "Ti", "Ti", "Ti", "Ti", "In", "In", "In", "In", "In", "In", "In", "In", "In", "In", "In", "In", "In", "Ti", "Ti", "Ti", "Ti", "In", "In", "In", "In", "In", "In", "In", "In", "Ti", "Ti", "Ti", "Ti", "In", "In", "In", "In"], "cartesian_positions_angstrom": [[-6.807, 7.04, -16.508], [-12.543, 7.058, -16.504], [-9.674, 7.102, -16.476], [-3.903, 7.062, -16.453], [-7.545, 0.149, -15.837], [-4.665, 0.048, -15.787], [-10.425, 0.125, -15.786], [-1.765, 0.019, -15.692], [-5.551, 5.312, -14.529], [-2.528, 5.326, -14.486], [-11.236, 5.387, -14.463], [-8.432, 5.386, -14.418], [-4.332, 2.715, -14.337], [-10.114, 2.802, -14.21], [-7.227, 2.849, -14.158], [-1.444, 2.758, -13.979], [-12.539, 7.825, -13.678], [-6.779, 7.808, -13.652], [-9.649, 7.886, -13.646], [-3.918, 7.583, -13.501], [-8.873, 0.45, -13.197], [-6.16, 0.395, -13.139], [-3.239, 0.237, -13.138], [-0.274, 0.289, -13.058], [-3.986, 4.656, -12.144], [-6.468, 5.22, -12.143], [-1.677, 5.472, -11.849], [-9.671, 5.527, -11.731], [-3.88, 2.101, -11.473], [-7.732, 2.173, -11.448], [-11.585, 2.244, -11.404], [-11.701, 8.904, -11.28], [-3.785, 8.938, -11.196], [-7.545, 8.794, -11.192], [-11.532, 6.606, -10.694], [-9.605, 9.931, -10.684], [-5.8, 3.276, -10.687], [-7.784, 6.52, -10.677], [-9.641, 3.362, -10.668], [-3.758, 6.613, -10.645], [-1.988, 3.37, -10.621], [-5.724, 9.985, -10.401], [-11.554, 0.099, -10.381], [-11.534, 6.643, -8.304], [-7.68, 6.614, -8.299], [-5.777, 3.343, -8.305], [-9.615, 3.348, -8.292], [-9.61, 9.982, -8.288], [-3.814, 6.651, -8.28], [-1.942, 3.381, -8.262], [-3.825, 0.018, -8.098], [-11.54, 0.023, -8.086], [-9.602, 7.75, -7.499], [-5.756, 7.74, -7.479], [-11.537, 4.445, -7.47], [-3.865, 4.45, -7.465], [-5.788, 1.132, -7.469], [-7.693, 4.424, -7.466], [-9.581, 1.138, -7.463], [-1.906, 7.751, -7.457], [-1.918, 1.177, -7.422], [-7.693, 4.442, -5.104], [-9.616, 7.773, -5.104], [-9.616, 1.11, -5.104], [-3.846, 4.442, -5.104], [-5.77, 7.773, -5.104], [-5.77, 1.11, -5.104], [-11.539, 4.442, -5.104], [-1.923, 7.773, -5.104], [-1.923, 1.11, -5.104], [-5.77, 5.552, -4.318], [-7.693, 8.883, -4.318], [-7.693, 2.221, -4.318], [-1.923, 5.552, -4.318], [-3.846, 8.883, -4.318], [-3.846, 2.221, -4.318], [-9.616, 5.552, -4.318], [-11.539, 8.883, -4.318], [-11.539, 2.221, -4.318], [-5.77, 5.552, -1.963], [-7.693, 8.883, -1.963], [-7.693, 2.221, -1.963], [-1.923, 5.552, -1.963], [-3.846, 8.883, -1.963], [-3.846, 2.221, -1.963], [-9.616, 5.552, -1.963], [-11.539, 8.883, -1.963], [-11.539, 2.221, -1.963], [-3.846, 6.662, -1.178], [-5.77, 9.993, -1.178], [-5.77, 3.331, -1.178], [-11.539, 6.662, -1.178], [-1.923, 9.993, -1.178], [-1.923, 3.331, -1.178], [-7.693, 6.662, -1.178], [-9.616, 9.993, -1.178], [-9.616, 3.331, -1.178], [-3.846, 6.662, 1.178], [-5.77, 9.993, 1.178], [-5.77, 3.331, 1.178], [-11.539, 6.662, 1.178], [-1.923, 9.993, 1.178], [-1.923, 3.331, 1.178], [-7.693, 6.662, 1.178], [-9.616, 9.993, 1.178], [-9.616, 3.331, 1.178], [-1.923, 7.773, 1.963], [-1.923, 1.11, 1.963], [-3.846, 4.442, 1.963], [-9.616, 7.773, 1.963], [-9.616, 1.11, 1.963], [-11.539, 4.442, 1.963], [-5.77, 7.773, 1.963], [-5.77, 1.11, 1.963], [-7.693, 4.442, 1.963], [-1.923, 7.773, 4.318], [-1.923, 1.11, 4.318], [-3.846, 4.442, 4.318], [-9.616, 7.773, 4.318], [-9.616, 1.11, 4.318], [-11.539, 4.442, 4.318], [-5.77, 7.773, 4.318], [-5.77, 1.11, 4.318], [-7.693, 4.442, 4.318], [-11.539, 8.883, 5.104], [-11.539, 2.221, 5.104], [-1.923, 5.552, 5.104], [-7.693, 8.883, 5.104], [-7.693, 2.221, 5.104], [-9.616, 5.552, 5.104], [-3.846, 8.883, 5.104], [-3.846, 2.221, 5.104], [-5.77, 5.552, 5.104], [-5.777, 5.505, 7.425], [-11.546, 2.181, 7.452], [-3.84, 2.188, 7.448], [-7.707, 2.179, 7.453], [-1.898, 5.539, 7.465], [-9.641, 5.538, 7.468], [-3.863, 8.932, 7.478], [-7.702, 8.935, 7.484], [-11.541, 8.901, 7.509], [-3.859, 6.67, 8.092], [-7.686, 6.673, 8.109], [-5.776, 3.275, 8.184], [-9.627, 3.296, 8.21], [-1.92, 3.303, 8.21], [-11.539, 6.681, 8.296], [-13.467, 9.989, 8.346], [-3.862, 0.017, 8.362], [-7.705, 0.008, 8.378], [-3.964, 6.696, 10.392], [-7.603, 6.696, 10.414], [-5.769, 3.248, 10.514], [-9.635, 3.353, 10.554], [-1.927, 3.299, 10.548], [-11.529, 6.812, 10.692], [-0.053, 0.103, 10.746], [-3.856, 0.104, 10.779], [-7.686, 0.127, 10.817], [-3.875, 4.477, 11.166], [-7.657, 4.471, 11.216], [-11.566, 4.539, 11.248], [-2.188, 7.787, 11.388], [-5.77, 7.796, 11.411], [-9.332, 7.819, 11.47], [-1.952, 1.194, 11.748], [-5.766, 1.202, 11.775], [-9.652, 1.304, 11.799], [-11.565, 8.849, 12.3], [-4.2, 6.318, 13.073], [-7.297, 6.311, 13.086], [-1.304, 6.217, 13.233], [-10.218, 6.254, 13.268], [-5.919, 3.829, 13.592], [-3.045, 3.68, 13.614], [-11.695, 3.496, 13.668], [-8.808, 3.729, 13.674], [-8.342, 8.712, 14.097], [-2.489, 8.754, 14.097], [-5.402, 8.754, 14.101], [-10.306, 1.142, 14.492], [-7.541, 1.261, 14.523], [-4.805, 1.268, 14.501], [-1.854, 1.24, 14.511], [-11.168, 8.43, 14.968], [-5.766, 6.114, 15.751], [-2.886, 6.027, 15.781], [-8.651, 6.025, 15.825], [-11.558, 5.709, 15.894], [-6.004, 3.049, 16.47], [-3.125, 2.99, 16.471], [-8.867, 2.972, 16.537], [-11.756, 2.798, 16.549], [-9.202, 0.124, 17.246], [-0.558, -0.093, 17.029], [-3.44, 0.053, 17.022], [-6.309, 0.077, 17.051], [-1.572, 4.747, 18.298], [-4.463, 4.808, 18.272], [-7.341, 4.818, 18.298], [-10.222, 4.737, 18.345], [-11.478, 7.33, 18.586], [-2.817, 7.326, 18.572], [-5.708, 7.379, 18.574], [-8.605, 7.379, 18.572], [-9.059, 2.374, 19.55], [-11.947, 2.34, 19.474], [-3.293, 2.363, 19.4], [-6.178, 2.38, 19.42], [-12.624, 9.775, 19.776], [-3.967, 9.784, 19.727], [-6.847, 9.803, 19.719], [-9.727, 9.805, 19.782], [-11.615, 5.022, 20.96], [-2.978, 5.015, 20.963], [-5.846, 5.068, 20.96], [-8.712, 5.012, 21.021]]}, "structure_relaxed_in_r2scan": {"lattice_angstrom": [[-1.923, 9.993, 0.0], [-11.539, 0.0, 0.0], [4.146, 0.873, 37.963]], "species": ["In", "In", "In", "In", "In", "In", "In", "In", "Ti", "Ti", "Ti", "Ti", "In", "In", "In", "In", "In", "In", "In", "In", "Ti", "Ti", "Ti", "Ti", "Ti", "Si", "Si", "Si", "Si", "Si", "Si", "Si", "Si", "Si", "Si", "Si", "Si", "Si", "Si", "Si", "Si", "Si", "Si", "Si", "Si", "Si", "Si", "Si", "Si", "Si", "Si", "Si", "Si", "Si", "Si", "Si", "Si", "Si", "Si", "Si", "Si", "Si", "Si", "Si", "Si", "Si", "Si", "Si", "Si", "Si", "Si", "Si", "Si", "Si", "Si", "Si", "Si", "Si", "Si", "Si", "Si", "Si", "Si", "Si", "Si", "Si", "Si", "Si", "Si", "Si", "Si", "Si", "Si", "Si", "Si", "Si", "Si", "Si", "Si", "Si", "Si", "Si", "Si", "Si", "Si", "Si", "Si", "Si", "Si", "Si", "Si", "Si", "Si", "Si", "Si", "Si", "Si", "Si", "Si", "Si", "Si", "Si", "Si", "Si", "Si", "Si", "Si", "Si", "Si", "Si", "Si", "Si", "Si", "Si", "Si", "Si", "Si", "Si", "Si", "Si", "Si", "Si", "Si", "Si", "Si", "Si", "Si", "Si", "Si", "Si", "Si", "Si", "Si", "Si", "Si", "Si", "Si", "Si", "Si", "Si", "Si", "Si", "Si", "Si", "Si", "Si", "Si", "Si", "Si", "Ti", "Ti", "Ti", "Ti", "Ti", "In", "In", "In", "In", "In", "In", "In", "Ti", "Ti", "Ti", "Ti", "In", "In", "In", "In", "In", "In", "In", "In", "In", "In", "In", "In", "In", "Ti", "Ti", "Ti", "Ti", "In", "In", "In", "In", "In", "In", "In", "In", "Ti", "Ti", "Ti", "Ti", "In", "In", "In", "In"], "cartesian_positions_angstrom": [[-6.788, 7.091, -16.49], [-12.54, 7.107, -16.474], [-9.669, 7.118, -16.478], [-3.892, 7.048, -16.458], [-7.551, 0.132, -15.81], [-4.668, 0.068, -15.769], [-10.441, 0.106, -15.757], [-1.776, -0.038, -15.67], [-5.547, 5.28, -14.545], [-2.53, 5.299, -14.477], [-11.231, 5.354, -14.568], [-8.448, 5.371, -14.461], [-4.368, 2.693, -14.311], [-10.14, 2.784, -14.194], [-7.264, 2.838, -14.167], [-1.466, 2.734, -13.927], [-12.521, 7.789, -13.66], [-6.782, 7.801, -13.643], [-9.647, 7.861, -13.629], [-3.919, 7.558, -13.484], [-8.865, 0.428, -13.201], [-6.164, 0.377, -13.121], [-3.235, 0.214, -13.139], [-0.285, 0.238, -13.023], [-3.991, 4.644, -12.164], [-6.5, 5.202, -12.17], [-1.733, 5.512, -11.798], [-9.653, 5.528, -11.762], [-3.852, 2.131, -11.439], [-7.739, 2.167, -11.439], [-11.576, 2.232, -11.388], [-11.721, 8.904, -11.293], [-3.787, 8.93, -11.2], [-7.552, 8.787, -11.19], [-11.529, 6.602, -10.691], [-9.623, 9.899, -10.72], [-5.818, 3.29, -10.676], [-7.768, 6.507, -10.664], [-9.644, 3.37, -10.665], [-3.782, 6.591, -10.609], [-1.949, 3.392, -10.604], [-5.729, 9.993, -10.425], [-11.558, 0.092, -10.366], [-11.528, 6.647, -8.304], [-7.676, 6.622, -8.293], [-5.779, 3.353, -8.298], [-9.617, 3.353, -8.29], [-9.613, 9.982, -8.314], [-3.821, 6.661, -8.261], [-1.938, 3.391, -8.251], [-3.822, 0.021, -8.111], [-11.546, 0.023, -8.075], [-9.601, 7.757, -7.502], [-5.761, 7.747, -7.474], [-11.534, 4.451, -7.464], [-3.866, 4.457, -7.46], [-5.79, 1.134, -7.481], [-7.697, 4.432, -7.461], [-9.582, 1.138, -7.467], [-1.902, 7.75, -7.456], [-1.922, 1.181, -7.422], [-7.693, 4.442, -5.104], [-9.616, 7.773, -5.104], [-9.616, 1.11, -5.104], [-3.846, 4.442, -5.104], [-5.77, 7.773, -5.104], [-5.77, 1.11, -5.104], [-11.539, 4.442, -5.104], [-1.923, 7.773, -5.104], [-1.923, 1.11, -5.104], [-5.77, 5.552, -4.318], [-7.693, 8.883, -4.318], [-7.693, 2.221, -4.318], [-1.923, 5.552, -4.318], [-3.846, 8.883, -4.318], [-3.846, 2.221, -4.318], [-9.616, 5.552, -4.318], [-11.539, 8.883, -4.318], [-11.539, 2.221, -4.318], [-5.77, 5.552, -1.963], [-7.693, 8.883, -1.963], [-7.693, 2.221, -1.963], [-1.923, 5.552, -1.963], [-3.846, 8.883, -1.963], [-3.846, 2.221, -1.963], [-9.616, 5.552, -1.963], [-11.539, 8.883, -1.963], [-11.539, 2.221, -1.963], [-3.846, 6.662, -1.178], [-5.77, 9.993, -1.178], [-5.77, 3.331, -1.178], [-11.539, 6.662, -1.178], [-1.923, 9.993, -1.178], [-1.923, 3.331, -1.178], [-7.693, 6.662, -1.178], [-9.616, 9.993, -1.178], [-9.616, 3.331, -1.178], [-3.846, 6.662, 1.178], [-5.77, 9.993, 1.178], [-5.77, 3.331, 1.178], [-11.539, 6.662, 1.178], [-1.923, 9.993, 1.178], [-1.923, 3.331, 1.178], [-7.693, 6.662, 1.178], [-9.616, 9.993, 1.178], [-9.616, 3.331, 1.178], [-1.923, 7.773, 1.963], [-1.923, 1.11, 1.963], [-3.846, 4.442, 1.963], [-9.616, 7.773, 1.963], [-9.616, 1.11, 1.963], [-11.539, 4.442, 1.963], [-5.77, 7.773, 1.963], [-5.77, 1.11, 1.963], [-7.693, 4.442, 1.963], [-1.923, 7.773, 4.318], [-1.923, 1.11, 4.318], [-3.846, 4.442, 4.318], [-9.616, 7.773, 4.318], [-9.616, 1.11, 4.318], [-11.539, 4.442, 4.318], [-5.77, 7.773, 4.318], [-5.77, 1.11, 4.318], [-7.693, 4.442, 4.318], [-11.539, 8.883, 5.104], [-11.539, 2.221, 5.104], [-1.923, 5.552, 5.104], [-7.693, 8.883, 5.104], [-7.693, 2.221, 5.104], [-9.616, 5.552, 5.104], [-3.846, 8.883, 5.104], [-3.846, 2.221, 5.104], [-5.77, 5.552, 5.104], [-5.767, 5.499, 7.43], [-11.538, 2.175, 7.449], [-3.837, 2.18, 7.443], [-7.7, 2.176, 7.449], [-1.89, 5.534, 7.468], [-9.637, 5.534, 7.474], [-3.852, 8.925, 7.478], [-7.694, 8.93, 7.489], [-11.529, 8.897, 7.504], [-3.851, 6.662, 8.103], [-7.675, 6.664, 8.118], [-5.77, 3.268, 8.184], [-9.619, 3.29, 8.209], [-1.915, 3.294, 8.2], [-11.534, 6.68, 8.31], [-13.453, 9.977, 8.339], [-3.849, 0.006, 8.358], [-7.698, 0.007, 8.38], [-3.926, 6.704, 10.415], [-7.594, 6.706, 10.429], [-5.752, 3.238, 10.515], [-9.613, 3.343, 10.556], [-1.908, 3.28, 10.536], [-11.527, 6.82, 10.718], [-0.012, 0.091, 10.731], [-3.821, 0.104, 10.763], [-7.668, 0.137, 10.807], [-3.849, 4.469, 11.164], [-7.644, 4.471, 11.232], [-11.552, 4.533, 11.247], [-2.145, 7.79, 11.382], [-5.742, 7.802, 11.42], [-9.328, 7.819, 11.442], [-1.902, 1.177, 11.757], [-5.734, 1.185, 11.787], [-9.667, 1.315, 11.867], [-11.508, 8.841, 12.337], [-4.204, 6.344, 13.084], [-7.273, 6.368, 13.086], [-1.286, 6.232, 13.233], [-10.222, 6.278, 13.248], [-5.94, 3.858, 13.598], [-3.071, 3.667, 13.613], [-11.726, 3.48, 13.659], [-8.826, 3.744, 13.678], [-8.426, 8.739, 14.05], [-2.509, 8.756, 14.04], [-5.458, 8.782, 14.081], [-10.386, 1.14, 14.538], [-7.593, 1.286, 14.563], [-4.845, 1.289, 14.552], [-1.89, 1.214, 14.511], [-11.212, 8.396, 15.0], [-5.786, 6.121, 15.751], [-2.901, 6.015, 15.768], [-8.674, 5.998, 15.806], [-11.575, 5.696, 15.877], [-6.019, 3.081, 16.469], [-3.14, 3.003, 16.477], [-8.889, 2.972, 16.538], [-11.775, 2.834, 16.541], [-9.225, 0.125, 17.218], [-0.573, -0.059, 17.026], [-3.46, 0.063, 17.036], [-6.336, 0.122, 17.041], [-1.573, 4.764, 18.307], [-4.459, 4.84, 18.282], [-7.336, 4.853, 18.287], [-10.212, 4.758, 18.343], [-11.458, 7.346, 18.549], [-2.791, 7.345, 18.567], [-5.689, 7.398, 18.567], [-8.584, 7.386, 18.597], [-9.059, 2.378, 19.521], [-11.946, 2.339, 19.448], [-3.295, 2.374, 19.385], [-6.175, 2.392, 19.407], [-12.625, 9.789, 19.761], [-3.976, 9.816, 19.706], [-6.864, 9.83, 19.688], [-9.729, 9.831, 19.776], [-11.606, 5.007, 20.932], [-2.959, 5.063, 20.922], [-5.833, 5.067, 20.931], [-8.711, 5.06, 20.967]]}}], "notes_on_the_results": {"notes": ["the chemical potentials given are in the middle of the range that the two crystals allow; the search could add or remove atoms at those, as if from a reservoir, and the interface energy includes what that gained; had the two crystals been their only source, with pure elements left over, the same cells would give about 1.0 J/m², or less if those elements reacted in turn"]}, "run_times": ["structure search with the learned potential PET-MAD, 2 runs (217 to 218 atoms): 1,177 to 1,683 s each on 16 vCPUs (AMD EPYC).", "r²SCAN relaxation in our DFT code, 2 runs (217 to 218 atoms): 184 to 233 s each on 16 vCPUs (AMD EPYC).", "r²SCAN single point in our DFT code (217 atoms): 484 s on 60 vCPUs (AMD EPYC).", "r²SCAN single point in our DFT code (218 atoms): 165 s on 16 vCPUs (AMD EPYC)."]}